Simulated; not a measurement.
{"formula": "Cs3Ga2F9", "space_group": "P6_3/mmc", "property": "band gap", "method": {"name": "HSE06, without phonons or spin–orbit coupling, but for the values that name the coupling", "program": "dft"}, "structure": {"cell": {"a": 6.309, "c": 14.702}, "sites": [["Cs", "2c", "1/3", "2/3", 0.25], ["Cs", "4f", "1/3", "2/3", 0.5665], ["Ga", "4e", 0, 0, 0.1533], ["F", "6h", 0.8695, 0.739, 0.25], ["F", "12k", 0.1481, 0.2962, 0.0955]], "relaxed_in": "r²SCAN", "starting_structure": "a calculated one from the Materials Cloud three-dimensional crystals database, as copied in the data set Massive Atomic Diversity"}, "values": {"band_gap_eV": 8.37, "gap_type": "indirect", "valence_top_at": "H", "conduction_bottom_at": "Γ", "least_direct_gap_eV": 8.41, "least_direct_gap_at": "Γ", "band_gap_with_spin_orbit_eV": 8.35}, "ground_state": {"method": "r²SCAN", "program": "dft", "energy_above_hull_meV_per_atom": 0, "band_gap_eV": 7.03, "magnetic_order": "none"}, "notes_on_the_results": {"notes": ["The gap with spin–orbit coupling is HSE06's, less the 0.02 eV that the coupling takes from the gap in r²SCAN on this structure."], "on_the_method": {"known_error": "In our tests on 19 halides to which it gave over 6 eV, HSE06 was 2 eV narrower than the measured gap on average."}}, "run_times": {"this_property": ["HSE06 single point with band energies (28 atoms, 18 k-points, bands at 2 k-points): 41 s on 16 vCPUs (AMD EPYC).", "r²SCAN+SOC single point with band energies (28 atoms, 32 k-points, with a search for the band edges over many further k-points): 21 s on 16 vCPUs (AMD EPYC).", "Together these used 17 vCPU-minutes.", "Of these, the runs added for a study of the band edges with spin–orbit coupling (methods run: r²SCAN+SOC) used 5.6 vCPU-minutes.", "A calculation may also rest on runs that weren't added for it."]}}